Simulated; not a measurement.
{"formula": "Tm2CuB4O10", "space_group": "P2_1/c", "property": "magnetic ground state among collinear orders", "method": {"name": "r²SCAN", "program": "our DFT code", "known_error": "On insulators without a U in our tests, it told rightly whether a magnet has a net moment or is an antiferromagnet in 124 of 135, missed measured ordered moments by 0.4 μB on average, and gave an order to 9 of 22 that really have none. Its competing phases and elements may have used one too. Put on one zero, their energies agreed within 0.13 meV per atom in nine of ten, but about one magnetic run in fifty ended in another state."}, "notes": ["The moments are spins alone, and a site's is that within a sphere whose radius is about 0.4 of its atom's shortest bond.", "A label such as O1 counts that element's sites, in the structure's order.", "Tm is calculated as trivalent, with its 4f electrons held in the core, so their moment and levels are left out. Its PAW file is pslibrary's, regenerated with an added f projector that was set by agreement with VASP.", "Tm's empty 4f level may really lie below the conduction band, and narrow the gap."], "caution": "Some of these results are doubtful; see the notes after them.", "values": {"magnetic_order_without_4f_moments": "ferromagnetic", "kind_of_order_is_decided_in_this_method": false, "net_moment_without_4f_moments_μB_per_formula_unit": 1.0, "magnetisation_without_4f_moments_T": 0.078, "site_moments_without_4f_moments_μB": {"Cu": 0.68, "O1": 0.06, "O3": 0.06}, "list_of_orders": [{"order": "parallel spins", "energy_meV_per_magnetic_atom": 0}, {"order": "spins opposed in none of the Cu–Cu pairs at 4.52 Å, all at 5.85 Å and none at 7.17 Å", "energy_meV_per_magnetic_atom": 0.0}, {"order": "spins opposed in none of the Cu–Cu pairs at 4.52 Å, half at 5.85 Å and none at 7.17 Å", "energy_meV_per_magnetic_atom": 0.0}, {"order": "spins opposed in none of the Cu–Cu pairs at 4.52 Å, half at 5.85 Å and all at 7.17 Å", "energy_meV_per_magnetic_atom": 0.0}, {"order": "spins opposed in all of the Cu–Cu pairs at 4.52 Å, all at 5.85 Å and none at 7.17 Å", "energy_meV_per_magnetic_atom": 0.4}]}, "structure": {"cell": {"a": 4.524, "b": 7.174, "c": 9.255, "beta": 90.26}, "sites": [["Tm", "4e", 0.0021, 0.1031, 0.6652], ["Cu", "2a", 0, 0, 0], ["B", "4e", 0.463, 0.7306, 0.0799], ["B", "4e", 0.4695, 0.0977, 0.163], ["O", "4e", 0.214, 0.5899, 0.3338], ["O", "4e", 0.2306, 0.6089, 0.0406], ["O", "4e", 0.3215, 0.5894, 0.6384], ["O", "4e", 0.3373, 0.1641, 0.3014], ["O", "4e", 0.3539, 0.222, 0.048]], "relaxed_in": "r²SCAN", "starting_structure": "a measured one from the Crystallography Open Database"}, "ground_state": {"method": "r²SCAN", "program": "our DFT code", "energy_above_hull_meV_per_atom": 1}, "notes_on_the_results": {"notes": ["By their coarse meshes of k-points, the list's energies can be several meV off.", "The magnetic order is undecided, since the lowest states are too close to rank with confidence. One of them has opposed spins and no net moment, and the values are for another.", "This is the lowest state found from nine collinear starts. The list's distances and energies, per Cu, are from rougher runs with fewer k-points, on the structure relaxed from parallel spins. With the full k-points, and relaxed only where that promised a gain, the best other state lies within 0.1 meV per Cu of it. The gap depends on the order: in r²SCAN and on the same k-points, another state, with opposed spins and no net moment, has a gap that is 0.06 eV wider. The list leaves out further states, from +0.4 up.", "Without a U, the gap in r²SCAN of a compound with moments on an open d shell can be several times too narrow."]}}